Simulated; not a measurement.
{"material": "3 layers of WSi₂N₄, stacked as AbBcBbA CaAbAaC AbBcBbA", "series": ["3 layers of WSi₂N₄: the stacking changes", "WSi₂N₄ in alternating (ABA) stacking: the number of layers changes"], "method": "Plane-wave PAW DFT in VASP, with static nuclei and a dipole correction, for a free-standing stack. It's relaxed in r²SCAN+rVV10 at 550 eV and 15×15 k-points, and again in each of rev-vdW-DF2, optB86b-vdW and LDA, on that method's own lattice. The lattice is the lone layer's. HSE06-D3(BJ) gives single points on the r²SCAN+rVV10 structures, at 450 eV and 6×6 k-points. Levels are generalised Kohn–Sham ones, on the mesh and the lines of symmetry, or for HSE06 on its mesh and at the main method's edges and valleys. Spin–orbit coupling is left out unless it's named, and starts with spin were tried in r²SCAN+rVV10. Each layer's type of structure is assumed, and it may never have been made in that form. The stacking is chosen, and keeps its threefold symmetry. It needn't be the lowest. The FFT grids are set by hand, so that compared runs share them, and VASP warns wherever one is under its accurate size.", "definitions": "A stacking's letters are its planes' sites from the bottom, with capitals for the anions and a space between layers. Two layers are parallel if the sites run the same way from the first plane of each to its second. The binding energy is against the layers alone on the same lattice, per area of one interface, and a spacing is between the facing planes of atoms. The potential's step is the electrostatic potential in the vacuum above less that below, and so is positive where the dipole points up. An electron's vacuum level is that much higher below than above. The polarisation is the dipole per area, which is ε₀ times the step. The moved electrons are those that cross the middle of a gap as the layers are put together.", "known_errors": ["Against measurements, r²SCAN+rVV10's mean absolute error, as a share of their mean, is 16% for the steps of BN's and four dichalcogenides' parallel stacks of 2 to 6 layers (chiefly Wang et al., arXiv:2108.07659, and Cao et al., arXiv:2407.20303; 14 values, mostly too low; 18% in changes between like cases, with 13 of 16 the right way; mark met); 0.3% for hexagonal layers' lattice constants, against their bulk crystals' (11 values, mostly too high; 2.2% in changes between like cases, with 53 of 53 the right way; mark met); 1.6% for the distances between layers' middles, against their bulk crystals' (13 values, mostly too high; 3.4% in changes between like cases, with 67 of 67 the right way; mark met). The marks are our own, and were set beforehand.", "r²SCAN+rVV10's steps are 10% off measured ones in bilayers and 20% in thicker stacks, for BN and dichalcogenides. It puts MoS₂'s above those of WS₂, MoSe₂ and WSe₂, where the one study of all four puts it lowest.", "The LDA has no long-range dispersion. Its binding energies in an early sample of bilayers differ from r²SCAN+rVV10's by 34% (144 cases, mostly below, and 50% at worst).", "Band edges and gaps weren't checked against measurements. These methods' gaps, HSE06's included, are usually under a free layer's quasiparticle gap."], "layers": [{"layer": "WSi₂N₄", "structure": "of MoSi₂N₄'s type", "r²SCAN+rVV10": {"own_lattice_constant_A": 2.895, "strain_percent": 0.0, "size_of_its_own_step_V": 0.0}}], "each_layer_against_the_one_below": ["parallel", "parallel"], "lattice_constant_A": {"r²SCAN+rVV10": 2.895, "rev-vdW-DF2": 2.909, "optB86b-vdW": 2.908, "LDA": 2.885}, "binding_energy_meV_per_A2": {"r²SCAN+rVV10": 27.52, "LDA": 9.75}, "spacings_from_the_bottom_A": {"r²SCAN+rVV10": [2.993, 2.993], "rev-vdW-DF2": [2.997, 2.997], "optB86b-vdW": [2.989, 2.989], "LDA": [3.0, 3.0]}, "potential's_step_mV": {"r²SCAN+rVV10": 0.0, "rev-vdW-DF2": 0.0, "optB86b-vdW": 0.0, "LDA": 0.0, "HSE06-D3(BJ)": 0.0}, "methods_agree_on_its_sign": "too small to tell", "polarisation_pC_per_m": {"r²SCAN+rVV10": 0.0, "rev-vdW-DF2": 0.0, "optB86b-vdW": 0.0, "LDA": 0.0, "HSE06-D3(BJ)": 0.0}, "rise_of_the_mean_potential_at_the_atoms_from_each_layer_to_the_next_mV": {"r²SCAN+rVV10": [-125.5, 125.5], "rev-vdW-DF2": [-132.0, 132.0], "rev-vdW-DF2 with spin–orbit coupling": [-132.0, 132.0], "optB86b-vdW": [-133.8, 133.8], "LDA": [-132.0, 132.0], "HSE06": [-121.1, 121.1]}, "electrons_moved_up_across_each_gap_1e12_per_cm2": {"r²SCAN+rVV10": [2.7, -2.7]}, "gap_eV": {"r²SCAN+rVV10": 2.096, "rev-vdW-DF2": 1.909, "rev-vdW-DF2 with spin–orbit coupling": 1.881, "optB86b-vdW": 1.911, "LDA": 1.897, "HSE06": 2.578}, "valence_and_conduction_edges_against_the_vacuum_above_eV": {"r²SCAN+rVV10": [-5.055, -2.96], "rev-vdW-DF2": [-5.185, -3.276], "rev-vdW-DF2 with spin–orbit coupling": [-5.2, -3.319], "optB86b-vdW": [-5.144, -3.233], "LDA": [-5.175, -3.278], "HSE06": [-5.403, -2.825]}, "their_places": {"r²SCAN+rVV10": ["Γ, with 6%, 88% and 6% on the layers from the bottom", "K, with 50%, 0% and 50% on the layers from the bottom"], "rev-vdW-DF2 with spin–orbit coupling": ["Γ, with 6%, 88% and 6% on the layers from the bottom", "K, with 50%, 0% and 50% on the layers from the bottom"], "HSE06": ["Γ, with 6%, 88% and 6% on the layers from the bottom", "K, with 50%, 0% and 50% on the layers from the bottom"]}, "r²SCAN+rVV10_structure": {"cell_A": [[2.5073, -1.4476, 0.0], [2.5073, 1.4476, 0.0], [0.0, 0.0, 42.0]], "fractional_positions": {"N": "0.0000 0.0000 0.1802; 0.3333 0.3333 0.2332; 0.3333 0.3333 0.2930; 0.0000 0.0000 0.3459; 0.6667 0.6667 0.4172; 0.0000 0.0000 0.4701; 0.0000 0.0000 0.5299; 0.6667 0.6667 0.5828; 0.0000 0.0000 0.6541; 0.3333 0.3333 0.7070; 0.3333 0.3333 0.7668; 0.0000 0.0000 0.8198", "Si": "0.3333 0.3333 0.1919; 0.3333 0.3333 0.3343; 0.0000 0.0000 0.4288; 0.0000 0.0000 0.5712; 0.3333 0.3333 0.6657; 0.3333 0.3333 0.8081", "W": "0.6667 0.6667 0.2631; 0.3333 0.3333 0.5000; 0.6667 0.6667 0.7369"}}, "run_times": ["r²SCAN+rVV10 relaxation in VASP, 3 runs (7 atoms): 162 to 227 s each on 16 vCPUs (AMD EPYC).", "r²SCAN+rVV10 relaxation in VASP (21 atoms): 992 s on 32 vCPUs (AMD EPYC).", "r²SCAN+rVV10 single point and bands in VASP (21 atoms): 872 s on 32 vCPUs (AMD EPYC).", "rev-vdW-DF2 relaxation in VASP, 2 runs (7 atoms): 110 to 322 s each on 8 vCPUs (AMD EPYC).", "rev-vdW-DF2 relaxation in VASP (21 atoms): 549 s on 32 vCPUs (AMD EPYC).", "rev-vdW-DF2 single point and bands in VASP (21 atoms): 267 s on 32 vCPUs (AMD EPYC).", "rev-vdW-DF2 single point and bands with spin–orbit coupling in VASP (21 atoms): 5,803 s on 32 vCPUs (AMD EPYC).", "optB86b-vdW relaxation in VASP, 2 runs (7 atoms): 127 to 283 s each on 8 vCPUs (AMD EPYC).", "optB86b-vdW relaxation in VASP (21 atoms): 657 s on 32 vCPUs (AMD EPYC).", "optB86b-vdW single point and bands in VASP (21 atoms): 357 s on 32 vCPUs (Intel Xeon).", "LDA relaxation in VASP, 2 runs (7 atoms): 108 to 152 s each on 8 vCPUs (AMD EPYC).", "LDA relaxation in VASP (21 atoms): 742 s on 32 vCPUs (Intel Xeon).", "LDA single point and bands in VASP (21 atoms): 243 s on 32 vCPUs (AMD EPYC).", "r²SCAN+rVV10 single points with spin in VASP (21 atoms): 1,073 s on 32 vCPUs (AMD EPYC).", "r²SCAN+rVV10 single points of the layers, together and alone, in VASP (21 atoms): 529 s on 32 vCPUs (AMD EPYC).", "HSE06-D3(BJ) single point in VASP (21 atoms): 1,367 s on 32 vCPUs (AMD EPYC)."]}